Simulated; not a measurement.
{"series": "MoOBr*, on the clean faces of conductors", "what_changes": "the face", "about": "These values are gathered from the members' own records, and the series may have further members that aren't given here. A pair of members is compared in the methods that have both. The methods disagree on it if two put it in opposite orders, each by more than any stated margin, and it's otherwise too close to tell if one is within that margin. Signs are counted likewise. A percentage is null where the mean size is within the margin. Agreement between methods doesn't show that they're right.", "quantities": [{"quantity": "the energy of MoOBr(g) → MoOBr*, in eV", "methods_and_checks": ["Plane-wave PAW DFT. rev-vdW-DF2 made the structures and vibrations, from starts that learned potentials proposed, and r²SCAN+rVV10, optB88-vdW and RPBE are single points on those structures. optB88-vdW is close kin to rev-vdW-DF2, so their agreement shows little, and RPBE has no dispersion, so it binds large fragments too weakly. A star marks what is adsorbed. Each fragment is alone in its cell on a clean face, where a film that grows is crowded and rough. Energies are electronic, with no zero-point energy unless they say so. Against 9 binding energies of H, O and small molecules on Ru, Rh and Ir, derived from measurements, the mean absolute error was 0.33 eV (29% of the mean size) in rev-vdW-DF2, 0.49 (43%) in r²SCAN+rVV10, 0.33 (29%) in optB88-vdW and 0.29 (25%) in RPBE. In rev-vdW-DF2, all of them were too strong. RPBE's error is mostly that of NH₃ and two alkanes, which it binds too weakly or not at all. In rev-vdW-DF2, 7 differences between them of over 0.2 eV (0.61 on average) were 25% off, and 100% had the right sign. So rev-vdW-DF2 missed our pass mark (0.2 eV and 25%, with differences under 50% off and 85% right in sign). Trends between faces are barely tested. No measured case had a halogen, a precursor or a large ligand, or was on Mo or a compound. In all 26 whole reactions that were checked against tabulated enthalpies (of metal halides, carbonyls and RuO₄), all four methods put the way from the gaseous precursor to the film too far uphill, by a mean 1.6 to 1.9 eV a molecule (47% to 57% of the mean size). Their spread doesn't show this error, and how it's shared among the steps is unknown."], "members": [{"member": "Mo(110)", "rev-vdW-DF2": -6.12, "r²SCAN+rVV10": -6.11, "optB88-vdW": -6.04, "RPBE": -4.61}, {"member": "Mo(111)", "rev-vdW-DF2": -7.02, "r²SCAN+rVV10": -7.1, "optB88-vdW": -6.88, "RPBE": -5.6}, {"member": "Mo(321)", "note": "In DFT 2 of its 5 starts didn't stay whole, and the lowest of those became MoO* + Br*, so this minimum may be a high and short-lived one, whose energy is no guide to how strongly the face binds it.", "rev-vdW-DF2": -7.09, "r²SCAN+rVV10": -7.17, "optB88-vdW": -6.94, "RPBE": -5.55}, {"member": "Mo₃Si(110)", "rev-vdW-DF2": -5.27, "r²SCAN+rVV10": -5.16, "optB88-vdW": -5.16, "RPBE": -3.97}, {"member": "Mo₅Si₃(110)", "rev-vdW-DF2": -5.16, "r²SCAN+rVV10": -5.06, "optB88-vdW": -5.01, "RPBE": -3.64}, {"member": "hexagonal MoSi₂(10-11)", "rev-vdW-DF2": -5.55, "r²SCAN+rVV10": -5.43, "optB88-vdW": -5.51, "RPBE": -3.98}, {"member": "tetragonal MoSi₂(110)", "rev-vdW-DF2": -5.53, "r²SCAN+rVV10": -5.43, "optB88-vdW": -5.45, "RPBE": -4.14}, {"member": "tetragonal MoSi₂(112)", "rev-vdW-DF2": -5.78, "r²SCAN+rVV10": -5.83, "optB88-vdW": -5.66, "RPBE": -4.61}, {"member": "β-Mo₂N(001)", "rev-vdW-DF2": -6.01, "r²SCAN+rVV10": -5.99, "optB88-vdW": -5.92, "RPBE": -4.47}], "agreement": {"margin": 0.05, "all methods but RPBE": {"on_each_member's_sign": {"agree": 9, "disagree": 0}, "on_each_pair's_order": {"agree": 35, "disagree": 0, "too_close_to_tell": 1}}, "all methods": {"on_each_member's_sign": {"agree": 9, "disagree": 0}, "on_each_pair's_order": {"agree": 31, "disagree": 2, "too_close_to_tell": 3}}, "r²SCAN+rVV10 against rev-vdW-DF2": {"on_each_member's_sign": {"agree": 9, "disagree": 0}, "on_each_pair's_order": {"agree": 35, "disagree": 0, "too_close_to_tell": 1}, "mean_difference": 0.0278, "mean_absolute_difference_as_percent_of_the_mean_size": 1.3, "mean_absolute_difference_in_changes_between_members_as_percent_of_their_mean_size": 12.0}, "optB88-vdW against rev-vdW-DF2": {"on_each_member's_sign": {"agree": 9, "disagree": 0}, "on_each_pair's_order": {"agree": 35, "disagree": 0, "too_close_to_tell": 1}, "mean_difference": 0.107, "mean_absolute_difference_as_percent_of_the_mean_size": 1.8, "mean_absolute_difference_in_changes_between_members_as_percent_of_their_mean_size": 5.5}, "RPBE against rev-vdW-DF2": {"on_each_member's_sign": {"agree": 9, "disagree": 0}, "on_each_pair's_order": {"agree": 31, "disagree": 1, "too_close_to_tell": 4}, "mean_difference": 1.44, "mean_absolute_difference_as_percent_of_the_mean_size": 24.2, "mean_absolute_difference_in_changes_between_members_as_percent_of_their_mean_size": 18.6}}}]}